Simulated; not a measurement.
{"formula": "SrCu2TiS4", "space_group": "I222", "property": "refractive index and optical absorption", "method": {"name": "r²SCAN by independent particles, moved to HSE06's gap, without excitons, local fields, phonons or spin–orbit coupling", "program": "dft", "known_error": "In our tests on 54 crystals with direct gaps over 1.2 eV, it missed the refractive index measured below the gap by 3% on average, while Abbe numbers were about a quarter too high, and absorption near the edge was often only half the measured."}, "notes": ["The onsets share the error of HSE06's gap. In our tests on nine compounds of Cu with an early transition metal, HSE06 was usually too wide, by 0.3 eV on average, and in two such oxides of Ag it was within 0.25.", "Coordinates of k are in the reciprocal axes of the conventional cell.", "The remaining notes are on the crystal's structure and ground state.", "r²SCAN puts Cu's and Ag's filled d levels too high, so such a compound's gap is typically 0.6 to 1.1 eV too narrow, and can close."], "caution": "Some of these results are doubtful; see the notes after them.", "values": {"refractive_index_at_long_wavelengths": 2.72, "electronic_permittivity": 7.42, "refractive_index_at_589_nm": 3.06, "refractive_index_at_589_nm_by_polarisation": {"along a": 3.11, "along b": 3.19, "along c": 2.89}, "birefringence_at_long_wavelengths": 0.06, "birefringence_at_589_nm": 0.299, "abbe_number": null, "onset_of_direct_absorption_at_1_per_μm_eV": 1.3, "onset_above_band_gap_eV": 0.01, "onset_of_direct_absorption_at_10_per_μm_eV": 2.2, "direct_absorption_at_589_nm_per_μm": 7.2, "efficiency_of_an_ideal_solar_cell_0.5_μm_thick_by_direct_absorption_percent": 32.2}, "structure": {"cell": {"a": 6.069, "b": 7.102, "c": 7.888}, "sites": [["Sr", "2a", 0, 0, 0], ["Cu", "4j", 0, 0.5, 0.1592], ["Ti", "2c", 0, 0, 0.5], ["S", "8k", 0.2113, 0.1852, 0.3281]], "relaxed_in": "r²SCAN", "starting_structure": "a calculated one from the Alexandria database"}, "ground_state": {"method": "r²SCAN", "program": "dft", "energy_above_hull_meV_per_atom": 81, "magnetic_order": "none"}, "notes_on_the_results": {"notes": ["Every transition is moved up by 0.77 eV, which makes the least direct gap 1.29 eV, as in HSE06. That is also its band gap.", "The transition across r²SCAN's least direct gap, at the zone-boundary point k = (0, 0, 1), is weak: its Kane energy 2|p|²/m is 0.53 eV, as a mean over polarisations (0.00 along a, 0.00 along b and 1.6 along c). The first transition at that point whose mean Kane energy is 1 eV or more lies 2.73 eV higher.", "Some polarisation reaches 1 per μm at 1.29 eV, and at 1.78 eV all of them do, a spread of 0.49 eV. By axis, it is first reached at 1.78 eV along a, 1.47 eV along b and 1.29 eV along c.", "Up to 8 eV, the mean ε₂, smoothed by 0.1 eV, has 5 peaks, of which the lowest in energy and the most prominent are 3.2 at 2.3 eV, 7.0 at 3.4 eV, 8.0 at 4.5 eV and 7.9 at 5.7 eV.", "Light of 589 nm lies above the direct gap, so the index there is the real part of a complex one, which we haven't tested and which can change fast with the wavelength. The mean index doesn't rise from 656 nm to 486, where it is 2.97 and 2.93, so it has no Abbe number.", "Sunlight (AM1.5G) offers 36.1 mA/cm² above the band gap of 1.29 eV, of which a film 500 nm thick on a mirror, with no reflection at its front, absorbs 35.2. With only the radiative loss of a perfect absorber with that gap, a film's efficiency would be 32.2%. That is as uncertain as the absorption near the edge.", "The shift exceeds the gap that it corrects, so the strength of the absorption near the edge is uncertain."]}, "run_times": {"this_property": ["HSE06 single point with band energies (8 atoms, 5×5×5 k-mesh, bands at 5 k-points): 26 s on 16 vCPUs (AMD EPYC).", "r²SCAN single point with independent-particle optics (8 atoms, 6×6×6 k-mesh, 85 bands, k·p interpolation between the k-points): 93 s on 4 vCPUs (AMD EPYC).", "r²SCAN single point with independent-particle optics (8 atoms, 6×6×6 k-mesh, 1 k-point for the optics, 22 empty bands): 31 s on 4 vCPUs (AMD EPYC).", "Together these used 15 vCPU-minutes."]}}